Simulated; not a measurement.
{"formula": "Ba2Pt6GaGe", "space_group": "R-3m", "property": "orbital make-up of the electronic states", "method": {"name": "r²SCAN, with Löwdin's projections of the states", "program": "our DFT code", "known_error": "In our tests on 61 crystals, our DFT code and VASP agreed within 0.05 eV on a centre and 1 point on a share nine times in ten, but another choice of orbitals often changes a share by 10 to 60% of itself, and typically moves a centre by 0.1 eV, or by 0.3 for an early metal's d and 0.7 for a metal's p."}, "notes": ["Our DFT code projects the states on free atoms' orbitals, made orthogonal by Löwdin's method, and our own script averages over energy, so counts and shares are approximate.", "A shell's centre is the mean energy of the middle 80% of its filled states, over all its element's atoms, and its marks are the means around their 10% and 90% points. Its count includes its share of the bonds, so a formally empty shell has one too.", "Energies are from the Fermi level, and states are counted down to −12 eV, or −17 for Ba 5p, Ga 4s, Ga 4p, Ge 4s and Ge 4p. A shell may have gaps between its marks, so its centre is a mean and needn't be a level. Weight in a distant band can pull a mark far out, and the centre too.", "Densities of states are of both spins, and are converged to about 5%, except beside narrow peaks and in dips. Those at the Fermi level are averaged over about 0.1 eV, so beside a steep edge they take in its tail.", "The rest of the states lies in shells that aren't named, such as most elements' outer s, or in no orbital, as between the atoms. Most metals' empty p shells aren't projected on, so their neighbours' counts and shares take in part of that weight.", "The empty d shell of Ba is projected on for the shares, and not for the counts.", "The d shell of Ba is wide enough to take in part of the neighbours' states, so its weight at the Fermi level can be too high.", "These states are calculated without spin–orbit coupling, which would split Ba 5p and Pt 5d."], "structure": {"cell": {"a": 6.732, "c": 16.706}, "sites": [["Ba", "6c", 0, 0, 0.2916], ["Pt", "18h", 0.1334, 0.8666, 0.1204], ["Ga", "3a", 0, 0, 0], ["Ge", "3b", 0, 0, 0.5]], "relaxed_in": "r²SCAN", "starting_structure": "a calculated one from the Alexandria database"}, "values": {"filled_shells": {"Ba 5p": {"electrons_per_atom": 6.0, "centre_eV": -13.64, "lower_mark_eV": -13.8, "upper_mark_eV": -13.1}, "Pt 5d": {"electrons_per_atom": 9.1, "centre_eV": -3.18, "lower_mark_eV": -5.2, "upper_mark_eV": -1.5}, "Ga 4s": {"electrons_per_atom": 1.2, "centre_eV": -7.46, "lower_mark_eV": -8.6, "upper_mark_eV": -3.4}, "Ga 4p": {"electrons_per_atom": 2.4, "centre_eV": -3.5, "lower_mark_eV": -6.8, "upper_mark_eV": -0.9}, "Ge 4s": {"electrons_per_atom": 1.4, "centre_eV": -10.0, "lower_mark_eV": -11.0, "upper_mark_eV": -4.6}, "Ge 4p": {"electrons_per_atom": 3.1, "centre_eV": -4.18, "lower_mark_eV": -7.0, "upper_mark_eV": -0.8}}, "states_at_the_fermi_level_per_eV_per_atom": 0.49, "mean_states_per_eV_per_atom_in_ranges_from_the_fermi_level": {"−1.5 to 0 eV": 0.48, "−0.3 to 0 eV": 0.29, "0 to 0.3 eV": 0.51, "0 to 1.5 eV": 0.42}, "shares_at_the_fermi_level_percent": {"Pt 5d": 51, "Ge 4p": 13, "Ba 5d": 12, "Ga 4p": 6, "Ge 4s": 1, "the rest": 16}, "states_at_the_fermi_level_per_eV_per_atom_of_its_element": {"Ba 5d": 0.3, "Pt 5d": 0.41, "Ga 4s": 0.021, "Ga 4p": 0.3, "Ge 4s": 0.027, "Ge 4p": 0.65}}, "ground_state": {"method": "r²SCAN", "program": "our DFT code", "energy_above_hull_meV_per_atom": 37, "magnetic_order": "none"}, "notes_on_the_results": {"notes": ["Within 1.5 eV of the Fermi level the density of states, per eV and atom and averaged over about 0.1 eV, is highest (1.23) at −1.35 eV. Within 1.5 eV of the Fermi level it is lowest (0.20) at −0.30 eV."]}, "run_times": {"this_property": ["Our DFT code, r²SCAN single point with density of states, 2 runs (10 atoms, 7×7×7 k-mesh, 12×12×12 k-mesh for the density of states): 22 to 25 s each on 16 vCPUs (AMD EPYC).", "Of these, the runs added for the analysis of the shells (methods run: r²SCAN) used 5.9 vCPU-minutes.", "Of these, the runs added for the analysis of the Fermi level (methods run: r²SCAN) used 6.7 vCPU-minutes.", "A calculation may also rest on runs that weren't added for it."]}}